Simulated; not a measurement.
{"formula": "Sc3InS", "space_group": "Pnma", "property": "surface energy and work function", "of": {"face": "(1 0 0)", "termination": "Sc, with In at 0.91 Å beneath it as cut"}, "method": {"name": "r²SCAN on a slab", "program": "dft", "known_error": "In our r²SCAN tests on four faces of Fe and Ni, work functions were 0.25 to 1.0 eV too low, and Fe's mean surface energy matched measurement; other magnets' are untested."}, "notes": ["The slab was started in the crystal's magnetic order, and no other was tried at the face.", "The surface stress is rough: in our test on one face of a metal, it went from 0.8 to 1.9 N/m with the mesh and the thickness.", "The cut isn't flat, but goes round some atoms.", "The cut breaks 23.7 Sc–Sc (3.32 to 3.66 Å), 15.8 Sc–In (3.05 to 3.39 Å) and 3.9 Sc–S (2.56 Å) bonds per nm², for the two new faces together.", "The slab is bare and stoichiometric. A learned potential (PET-OMat) chose its cut and starting positions, from which r²SCAN relaxed it. A reconstruction may have been missed, and no other thickness was tried."], "caution": "The crystal's structure or ground state is in some doubt; see the notes after the results.", "values": {"surface_energy_J_per_m2": 1.4, "work_function_eV": 3.48, "tensile_surface_stress_averaged_over_directions_N_per_m": 0.9, "outer_atoms_move_out_from_slab_middle_A": {"Sc": -0.24}}, "structure": {"cell": {"a": 8.398, "b": 3.658, "c": 13.86}, "sites": [["Sc", "4c", 0.034, 0.25, 0.1126], ["Sc", "4c", 0.1651, 0.25, 0.5054], ["Sc", "4c", 0.2938, 0.25, 0.7839], ["In", "4c", 0.4257, 0.25, 0.1705], ["S", "4c", 0.156, 0.25, 0.9437]], "relaxed_in": "r²SCAN", "starting_structure": "a calculated one from the Alexandria database", "slab": {"atoms": 40, "thickness_A": 16.8, "surface_cell": {"a": 3.66, "b": 13.86, "gamma": 90.0}}}, "ground_state": {"method": "r²SCAN", "program": "dft", "energy_above_hull_meV_per_atom": 7, "magnetic_order": "antiferromagnetic", "kind_of_order_is_decided_in_this_method": false}, "notes_on_the_results": {"notes": ["The remaining notes are on the crystal's structure and ground state.", "The magnetic order is undecided, since the lowest states are too close to rank with confidence. Only some starts reach its moments, and DFT often gives such a metal moments that the real one lacks, so this one's may not be real."]}, "run_times": {"this_property": ["The learned potential PET-OMat, first guess at the structure, which DFT may not use (20 atoms): 7 s on 4 vCPUs (Intel Xeon).", "The learned potential PET-OMat, screening and relaxations of candidate slabs, 4 runs: from 40 s (at most 96 atoms, 1 face) to 2.7 min (at most 96 atoms, 13 faces) on 16 vCPUs (AMD EPYC), summing to 6.5 min.", "r²SCAN relaxation in a fixed cell, 4 runs (spin-polarised, cell with vacuum): from 2.7 min (20 atoms, 50 k-points, 4 steps) to 9.5 min (40 atoms, 30 k-points, 7 steps) on 16 vCPUs, summing to 24 min.", "r²SCAN single point, 8 runs (spin-polarised): from 1.9 min (20 atoms, 105 k-points, cell with vacuum) to 9.9 min (40 atoms, 300 k-points) on 16 vCPUs, summing to 45 min.", "Together these used 20 vCPU-hours.", "These runs were for 4 cuts of its faces together."]}}